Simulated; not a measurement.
{"formula": "LaAuH", "space_group": "P4/nmm", "property": "Bader charges", "method": {"name": "r²SCAN, with Bader's analysis of the density", "program": "our DFT code", "known_error": "In our tests on over 100 crystals, our DFT code's and VASP's mean charges of an element differed by 0.01 e in the median, and by about 0.3 e at most, in perchlorates, where our DFT code's match a calculation with all the electrons."}, "notes": ["A Bader charge is not an oxidation state: in a salt it's usually smaller, and in an alloy it also counts how the atoms share the space.", "Our own script averages the atoms' charges, and gives any maximum of the density on a bond between two like atoms of a non-metal or metalloid to those atoms.", "Electrons between the atoms, as in an electride, count as an atom's unless the density has a maximum there.", "The values leave out spin–orbit coupling."], "values": {"mean_charges_e": {"La": 1.67, "Au": -0.98, "H": -0.7}, "mean_basin_volumes_Å3": {"La": 21.0, "Au": 28.3, "H": 8.9}}, "structure": {"origin_choice": 2, "cell": {"a": 3.958, "c": 7.432}, "sites": [["La", "2c", 0.25, 0.25, 0.1915], ["Au", "2c", 0.25, 0.25, 0.611], ["H", "2a", 0.75, 0.25, 0]], "relaxed_in": "r²SCAN", "starting_structure": "a calculated one from the Open Quantum Materials Database"}, "ground_state": {"method": "r²SCAN", "program": "our DFT code", "energy_above_hull_meV_per_atom": 0, "magnetic_order": "none"}, "run_times": {"this_property": ["Our DFT code, r²SCAN single point with Bader charges (6 atoms, 810 k-points): 20 s on 4 vCPUs (Intel Xeon)."]}}